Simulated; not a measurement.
{"formula": "SrRu2O8", "space_group": "R-3", "property": "magnetic moments under pressure", "method": {"name": "r²SCAN, from cells of slightly less and more volume with the shape and atoms relaxed, at 0 K", "program": "dft", "known_error": "In our tests of r²SCAN on three strongly magnetic metals, the net moment's fall with pressure was within 12% of the measured one in two of them, but three times too small in YFe₂, and in 29 crystals whose d ln m/d ln V was 1 or more, another meta-GGA found no magnetic order in half, and typically differed by a factor of two in the rest."}, "notes": ["The remaining notes are on the crystal's structure and ground state.", "Without a U, r²SCAN can turn an insulating oxide or halide with moments into a metal.", "r²SCAN can give a metal moments that are too large, or that the real one lacks, and can choose the wrong order."], "caution": "The crystal's structure or ground state is in some doubt; see the notes after the results.", "structure": {"cell": {"a": 6.955, "c": 12.511}, "sites": [["Sr", "3a", 0, 0, 0], ["Ru", "6c", 0, 0, 0.3394], ["O", "6c", 0, 0, 0.202], ["O", "18f", 0.0586, 0.2556, 0.6119]], "relaxed_in": "r²SCAN", "starting_structure": "a calculated one from the Alexandria database"}, "values": {"log_moment_slope_with_log_volume": 0.05, "hydrostatic_bulk_modulus_GPa": 24.3}, "ground_state": {"method": "r²SCAN", "program": "dft", "energy_above_hull_meV_per_atom": 84, "magnetic_order": "ferromagnetic"}, "notes_on_the_results": {"notes": ["With 2% less and more volume (steps of 0.02 in ln V), and the shape and atoms relaxed, in the same magnetic order, the pressure changes by +0.52 and −0.45 GPa, which is a bulk modulus of 24.3 GPa. Each 1% of volume changes a by 0.36% and c by 0.29%.", "The integral of the spin density's size, which is 0.19 μB per atom, changes by −0.09% when squeezed and by +0.09% when stretched, so d ln m/d ln V is 0.05. The net moment doesn't change.", "The remaining notes are on the crystal's structure and ground state.", "The crystal's relaxation began in space group C2/c with 22 atoms in the primitive cell, and didn't keep that symmetry, though it ended within 0.03 Å of some that it had lacked.", "The ground state leaves out spin–orbit coupling, which is strong on Ru, and can change or remove the moments, and with them the order and any gap."]}, "run_times": {"this_property": ["r²SCAN relaxation in a fixed cell, 9 runs (44 atoms, 144 k-points, spin-polarised): from 2.5 min (1 step) to 12 min (5 steps) on 16 vCPUs, summing to 55 min."]}}